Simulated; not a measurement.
{"formula": "ScCo2", "space_group": "Fd-3m", "property": "an error bar on a formation energy", "method": {"name": "BEEF-vdW's ensemble, starting from the crystal as relaxed in r²SCAN", "program": "VASP 6.6.1", "settings": {"compare": "elements"}, "run_in": "BEEF-vdW", "as_run": ["Energies in BEEF-vdW, by VASP. Each spread is one standard deviation over its ensemble of functionals, with the structures and densities held.", "The crystal was relaxed again in BEEF-vdW, from its ground state's magnetic order, and its volume grew by 1.8%."], "by_quantity": ["formation energy: BEEF-vdW, with its ensemble's spread"], "in_general": "The crystal, its elements and competing phases are relaxed in BEEF-vdW, which has an ensemble of variants (Wellendorff et al., 2012). All variants are GGAs with the same dispersion, so their spread misses shared errors. Of our 124 nonmagnetic compounds, 65% had a measured enthalpy within one spread. BEEF-vdW's formation enthalpies averaged 0.18 eV per atom too shallow for insulators, 0.12 for carbides, nitrides and borides, and about right for intermetallics. VASP gives the energies, their parts, forces and stresses, and ASE makes the ensemble's members from the parts. Our own scripts step the structures to their minima, take differences between phases, and work out the members' spread and shares."}, "notes": ["Energies in BEEF-vdW, by VASP. Each spread is one standard deviation over its ensemble of functionals, with the structures and densities held.", "It wasn't set against any competing phase.", "All the ensemble's functionals are GGAs, so its spread leaves out what a U or exact exchange would do to d or f electrons with moments. Our 124 test compounds had no moments."], "structure": {"origin_choice": 2, "cell": {"a": 6.897}, "sites": [["Sc", "8a", 0.125, 0.125, 0.125], ["Co", "16d", 0.5, 0.5, 0.5]], "relaxed_in": "r²SCAN", "starting_structure": "a measured one from the Crystallography Open Database"}, "values": {"formation_energy_in_BEEF-vdW_in_eV_per_atom": -0.338, "spread_of_the_formation_energy_over_BEEF-vdW's_ensemble_in_eV_per_atom": 0.073}, "notes_on_the_results": {"notes": ["The crystal was relaxed again in BEEF-vdW, from its ground state's magnetic order, and its volume grew by 1.8%.", "Formation energy: −0.338 eV per atom, with a spread of 0.073, from hcp Sc (space group P6_3/mmc, ferromagnetic in BEEF-vdW, unlike the real metal) and ferromagnetic hcp Co (space group P6_3/mmc)."], "on_the_method": {"uncertainty_of_the_calculation": {"formation energy": "0.07 eV per atom"}}}, "run_times": {"this_calculation": ["VASP, BEEF-vdW single point, 2 runs (6 atoms, spin-polarised): 51 s (4×4×4 k-mesh, light settings) and 1.7 min (8×8×8 k-mesh) on 16 vCPUs (AMD EPYC).", "The learned potential PET-OMat, finite-difference Hessian to precondition DFT's relaxation (6 atoms): 13 s on 4 vCPUs (AMD EPYC).", "VASP, BEEF-vdW relaxation (6 atoms, 6×6×6 k-mesh, spin-polarised, 3 steps): 3.4 min on 16 vCPUs (AMD EPYC).", "VASP, BEEF-vdW single point with its error ensemble, 3 runs (spin-polarised): from 63 s (2 atoms, 5,733 k-points) to 1.7 min (6 atoms, 8×8×8 k-mesh) on 16 vCPUs (AMD EPYC), summing to 4.3 min.", "Together these used 2.8 vCPU-hours."]}}